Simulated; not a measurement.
{"step": "Zr(CH3)F3* → ZrF3* + CH3*", "face": "D0₂₃-ZrAl₃(110)", "about": "Part of a network of reactions for the thermal atomic layer deposition of ZrAl3 on itself. The slab was cut from the crystal at rev-vdW-DF2's lattice (a = 4.007, c = 17.296 Å), and is 8.6 Å thick, with its lowest 57% of atoms held and Al outermost. In rev-vdW-DF2 it had the lowest surface energy of 26 endings of 5 low-index faces that aren't polar, each in its smallest cell, at chemical potentials midway between those of the film's equilibria with its two neighbouring solids. In rev-vdW-DF2's tests of this slab with Cl, CO and an adatom, a finer k-mesh than the energies' moved an energy of adsorption by up to 0.03 eV (1.9%), a wider cell (where the site was the same) by 0.01 eV (0.7%), and more held layers by 0.05 eV (3.6%), where the percentages are of those energies' mean size. The film is taken to be this form of the crystal, though it may grow in another, or be amorphous.", "method": "Plane-wave PAW DFT in our DFT code. rev-vdW-DF2 made the structures and vibrations, from starts that learned potentials proposed, and r²SCAN+rVV10, optB88-vdW and RPBE are single points on those structures. optB88-vdW is close kin to rev-vdW-DF2, so their agreement shows little, and RPBE has no dispersion, so it binds large fragments too weakly. A star marks what is adsorbed. Each fragment is alone in its cell on a clean face, where a film that grows is crowded and rough. Energies are electronic, with no zero-point energy unless they say so. The slab is Al66Zr18, with its lowest 48 atoms held, in a cell of 1.47 nm² by 25 Å, with a dipole correction. Its k-mesh is 2×2 shifted for structures and 3×3 shifted for energies, which are extrapolated from a Gaussian smearing of 0.2 eV. Each energy had a search for lower electronic states. rev-vdW-DF2's also tested for a magnet, and the other methods have spin only where it found one. Wavenumbers are with the slab held still, so by the reduced mass the stretch of a bond to one of its atoms is too low, by up to about half where that atom is much the lighter. Reactants and products are each at their lowest found, and apart, from runs that aren't among those timed here. Atoms count as bonded within 1.22 times the sum of their covalent radii plus 0.1 Å, and hollows of different stacking aren't told apart.", "search": "The learned potential PET-MAD began 18 scans and 40 guesses with the bonds half made, and refined the lowest, which it also tried at 24 other places. Another learned potential climbed from 32 copies of the lowest tops. DFT tried 3 of the lowest paths, and a lower one may exist. Moves between sites and conformers are taken to be faster than the step. One calculator jumped between all these structures, which is the likely cause of any warning on its trajectory's energy.", "known_errors": ["Against 15 barriers of small molecules on Ru, Rh, Ir and NiAl, derived from measurements (three are those of functionals that match molecular beams, one of them RPBE), the mean absolute error was 0.41 eV (46% of the mean size) in rev-vdW-DF2, 0.50 (55%) in r²SCAN+rVV10, 0.35 (39%) in optB88-vdW and 0.16 (18%) in RPBE. On average rev-vdW-DF2 put the 7 from the gas 0.56 eV (77%) too low, the 5 splittings on the surface 0.29 eV (31%) too low and the 3 recombinations 0.28 eV (22%) too high. In rev-vdW-DF2, 29 differences between them of over 0.2 eV (0.87 on average) were 58% off, and 86% had the right sign. So rev-vdW-DF2 missed our pass mark (0.2 eV and 25%, with differences under 50% off and 85% right in sign). RPBE met it. Trends between faces are barely tested. No measured case had a halogen, a precursor or a large ligand, or was on Mo or a silicide.", "In all 26 whole reactions that were checked against tabulated enthalpies (of metal halides, carbonyls and RuO₄), all four methods put the way from the gaseous precursor to the film too far uphill, by a mean 1.6 to 1.9 eV a molecule (47% to 57% of the mean size). Their spread doesn't show this error, and how it's shared among the steps is unknown.", "A random 162 steps were searched again on PET-MAD alone, about three times as hard and from another seed. In rev-vdW-DF2 its top was over 0.1 eV lower (about 14% of a typical barrier) in 24, and that much higher in 11. Only 10 of the lower ones were converged saddles that lead to the products, and those were at most 0.5 eV lower.", "As a test of the program alone, VASP made r²SCAN+rVV10 single points on the same structures for 1099 steps of smaller fragments without spin. Its barriers differed from our DFT code's by a mean 0.004 eV (0.6% of their mean size), and by at most 0.03."], "outcome": "The top is a saddle that was converged on DFT's forces, with a negative curvature along its mode. DFT relaxations from its two sides gave the structures before and after it. Those could stop at 0.05 eV/Å, so either may be a shelf and no true minimum.", "top_above_the_reactants_eV": {"rev-vdW-DF2": 1.0, "r²SCAN+rVV10": 1.15, "optB88-vdW": 0.99, "RPBE": 0.64, "range": "0.51 eV, 54% of their mean size (0.16 eV without RPBE)"}, "reaction_energy_eV": {"rev-vdW-DF2": 0.6, "r²SCAN+rVV10": 0.7, "optB88-vdW": 0.57, "RPBE": 0.27, "range": "0.43 eV, 80% of their mean size (0.13 eV without RPBE)", "signs": "agree"}, "rates": {"about": "By transition-state theory, at kT/h over the highest in free energy of the top and the two sides, with no tunnelling, diffusion or count of equivalent paths. Where two fragments meet, a constant is per site, and is to be multiplied by both coverages. The adsorbate's atoms vibrate harmonically on a rigid slab, with imaginary modes and those under 50 cm⁻¹ raised to that, which understates the entropy of what is loosely bound.", "°C": [200, 300, 400], "forward": {"rev-vdW-DF2_zero_point_change_to_the_top_eV": 0.01, "rev-vdW-DF2_prefactor_over_the_top_at_300_°C_per_s": "5.3e+13", "log10_rate_constant_per_s": {"rev-vdW-DF2": [2.9, 4.8, 6.2], "r²SCAN+rVV10": [1.3, 3.5, 5.0], "optB88-vdW": [3.1, 5.0, 6.3], "RPBE": [6.8, 8.0, 8.9], "range": [5.5, 4.5, 3.9], "range_without_RPBE": [1.8, 1.5, 1.3]}}, "backward": {"rev-vdW-DF2_zero_point_change_to_the_top_eV": 0.01, "rev-vdW-DF2_prefactor_over_the_top_at_300_°C_per_s": "1.7e+12", "log10_rate_constant_per_s": {"rev-vdW-DF2": [7.8, 8.6, 9.1], "r²SCAN+rVV10": [7.4, 8.2, 8.8], "optB88-vdW": [7.7, 8.5, 9.1], "RPBE": [8.3, 8.9, 9.4], "range": [0.9, 0.7, 0.6], "range_without_RPBE": [0.4, 0.4, 0.3]}}}, "in_rev-vdW-DF2": {"apart": {"Zr(CH3)F3*": "Zr to 4 Al and 1 Zr; C to 1 Al; F to 1 Al (×3)", "ZrF3*": "Zr to 5 Al; F to 1 Al (×2)", "CH3*": "C to 1 Al"}, "along_the_path": {"before": {"eV_against_the_top_on_the_structures_mesh": -0.33, "parting_Zr1–C2_Å": 2.5, "bonded": "Zr to 5 Al; C to 1 Al; F to 1 Al"}, "top": {"eV_against_the_top_on_the_structures_mesh": 0.0, "parting_Zr1–C2_Å": 3.73, "bonded": "Zr to 3 Al and 1 Zr; C to 1 Al; F to 1 Al"}, "after": {"eV_against_the_top_on_the_structures_mesh": -0.35, "parting_Zr1–C2_Å": 4.69, "bonded": "Zr to 4 Al and 1 Zr; C to 1 Al; F to 1 Al (×2)"}}, "at_the_top": {"bonds_to_the_slab_Å": {"Zr1–Al(s)": [2.87, 3.0, 3.11], "Zr1–Zr(s)": [3.65], "C2–Al(s)": [2.01], "F8–Al(s)": [1.87]}, "own_bonds_Å": {"C2–H3": 1.1, "C2–H4": 1.1, "C2–H5": 1.1, "Zr1–F6": 1.92, "Zr1–F7": 1.91, "Zr1–F8": 2.11}, "bader_charge_e": -0.87, "bader_charges_e": {"Zr1": 2.06, "C2": -0.69, "H3": -0.01, "H4": 0.0, "H5": 0.0, "F6": -0.7, "F7": -0.68, "F8": -0.87}, "work_function_eV": {"clean": 4.21, "with_it": 4.57}, "d_band_centre_of_the_bonded_atoms_when_clean_eV": 1.24, "largest_move_of_a_slab_atom_Å": 0.31, "wavenumbers_cm-1": "24i 66 74 86 96 105 117 143 154 174 213 322 410 457 601 621 626 640 1158 1394 1405 2928 2999 3025", "structure_Å": "Zr1 0.00 0.00 1.70; C2 3.68 -0.16 2.25; H3 4.68 0.20 2.54; H4 3.62 -1.22 2.54; H5 2.95 0.41 2.84; F6 0.74 1.55 2.56; F7 -1.41 -0.62 2.82; F8 1.22 -1.71 1.88; Zr(s) -1.00 -1.48 -1.48; Al(s) 1.07 0.47 -1.18; Al(s) 1.41 -2.09 0.06; Al(s) -1.67 1.15 -0.33; Al(s) 3.58 0.13 0.27"}}, "run_times": ["a search for a fragment's poses with the learned potential PET-MAD (92 atoms): 561 s on 16 vCPUs (AMD EPYC).", "a search for a step's saddles with the learned potential PET-MAD (92 atoms): 1,703 s on 16 vCPUs (Intel Xeon).", "rev-vdW-DF2 search for a saddle and its ends in our DFT code, with the learned potential PET-MAD choosing the steps, 2 runs (92 atoms): 682 to 873 s each on 16 vCPUs (Intel Xeon).", "rev-vdW-DF2 relaxation of a slab in our DFT code (84 atoms): 34 s on 16 vCPUs (Intel Xeon).", "rev-vdW-DF2 single point on a slab in our DFT code, with a search for lower electronic states, 3 runs (84 to 92 atoms): 63 to 557 s each on 16 vCPUs (AMD EPYC, Intel Xeon).", "r²SCAN+rVV10 single point on a slab in our DFT code, with a search for lower electronic states, 2 runs (84 to 92 atoms): 99 to 150 s each on 16 vCPUs (AMD EPYC).", "optB88-vdW single point on a slab in our DFT code, with a search for lower electronic states, 2 runs (84 to 92 atoms): 56 to 148 s each on 16 vCPUs (AMD EPYC, Intel Xeon).", "RPBE single point on a slab in our DFT code, with a search for lower electronic states, 2 runs (84 to 92 atoms): 31 to 40 s each on 16 vCPUs (AMD EPYC).", "searches for saddles and their ends with a learned potential, and not DFT (92 atoms): 30 s on one shared H100.", "rev-vdW-DF2 force constants of an adsorbate by finite differences in our DFT code, 2 runs (92 atoms): 304 to 466 s each on 16 vCPUs (AMD EPYC)."]}